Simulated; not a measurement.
{"formula": "C11H13N3O9Zn", "space_group": "P-1", "property": "orbital make-up of the electronic states", "method": {"name": "r²SCAN+rVV10, with Löwdin's projections of the states", "program": "our DFT code", "known_error": "In our tests on 61 crystals, our DFT code and VASP agreed within 0.05 eV on a centre and 1 point on a share nine times in ten, but another choice of orbitals often changes a share by 10 to 60% of itself, and typically moves a centre by 0.1 eV, or by 0.3 for an early metal's d and 0.7 for a metal's p."}, "notes": ["Our DFT code projects the states on free atoms' orbitals, made orthogonal by Löwdin's method, and our own script averages over energy, so counts and shares are approximate.", "A shell's centre is the mean energy of the middle 80% of its filled states, over all its element's atoms, and its marks are the means around their 10% and 90% points. Its count includes its share of the bonds, so a formally empty shell has one too.", "In our tests against measurement (in arXiv:1505.05245 and arXiv:2007.11150), r²SCAN put the d states of Zn and Cd 1.6 to 3.2 eV too high.", "Energies are from the valence-band top, and states are counted down to −12 eV, or −17 for Zn 3d. A shell may have gaps between its marks, so its centre is a mean and needn't be a level. Weight in a distant band can pull a mark far out, and the centre too.", "The shares of the highest filled and the lowest empty state are means over any states that are degenerate with them. Those within 0.3 eV can differ, since a flatter band nearby can outweigh that state.", "The rest of the states lies in shells that aren't named, such as most elements' outer s, or in no orbital, as between the atoms. Most metals' empty p shells aren't projected on, so their neighbours' counts and shares take in part of that weight.", "The remaining notes are on the crystal's structure and ground state.", "The gap in r²SCAN+rVV10 is typically 20 to 30% too narrow, by our tests."], "caution": "Some of these results are doubtful; see the notes after them.", "structure": {"cell": {"a": 7.397, "b": 9.653, "c": 10.677, "alpha": 83, "beta": 74.62, "gamma": 71.84}, "sites": [["N", "2i", 0.0704, 0.416, 0.3218], ["N", "2i", 0.1715, 0.351, 0.4123], ["N", "2i", 0.3787, 0.422, 0.2541], ["H", "2i", 0.1205, 0.836, 0.4829], ["H", "2i", 0.1114, 0.9886, 0.1989], ["H", "2i", 0.1031, 0.2987, 0.4923], ["H", "2i", 0.1023, 0.0357, 0.5848], ["H", "2i", 0.1141, 0.2629, 0.8521], ["H", "2i", 0.1645, 0.7778, 0.3447], ["H", "2i", 0.1668, 0.5154, 0.1391], ["H", "2i", 0.1756, 0.5251, 0.6832], ["H", "2i", 0.1915, 0.8844, 0.6553], ["H", "2i", 0.3314, 0.3693, 0.6784], ["H", "2i", 0.3621, 0.9794, 0.446], ["H", "2i", 0.4665, 0.3084, 0.4249], ["H", "2i", 0.4716, 0.1634, 0.1548], ["Zn", "2i", 0.3909, 0.5152, 0.8461], ["C", "2i", 0.0843, 0.7505, 0.8963], ["C", "2i", 0.0925, 0.1378, 0.0332], ["C", "2i", 0.1715, 0.0067, 0.0963], ["C", "2i", 0.1741, 0.161, 0.9018], ["C", "2i", 0.1998, 0.4583, 0.2276], ["C", "2i", 0.3267, 0.8972, 0.0284], ["C", "2i", 0.3322, 0.0539, 0.834], ["C", "2i", 0.3559, 0.3545, 0.3711], ["C", "2i", 0.408, 0.7572, 0.0987], ["C", "2i", 0.407, 0.921, 0.8972], ["C", "2i", 0.4199, 0.086, 0.6959], ["O", "2i", 0.0611, 0.8006, 0.4257], ["O", "2i", 0.1485, 0.6323, 0.9602], ["O", "2i", 0.1677, 0.7737, 0.7814], ["O", "2i", 0.201, 0.9387, 0.5702], ["O", "2i", 0.3086, 0.4718, 0.6948], ["O", "2i", 0.3573, 0.7472, 0.2199], ["O", "2i", 0.3513, 0.1984, 0.6355], ["O", "2i", 0.4215, 0.016, 0.3574], ["O", "2i", 0.4684, 0.348, 0.9687]], "relaxed_in": "r²SCAN+rVV10", "starting_structure": "a measured one from the Crystallography Open Database"}, "values": {"filled_shells": {"N 2p": {"electrons_per_atom": 3.6, "centre_eV": -4.71, "lower_mark_eV": -10.3, "upper_mark_eV": -1.1}, "H 1s": {"electrons_per_atom": 0.5, "centre_eV": -6.47, "lower_mark_eV": -9.9, "upper_mark_eV": -3.2}, "Zn 3d": {"electrons_per_atom": 9.9, "centre_eV": -3.88, "lower_mark_eV": -5.3, "upper_mark_eV": -1.9}, "C 2p": {"electrons_per_atom": 2.5, "centre_eV": -4.72, "lower_mark_eV": -9.6, "upper_mark_eV": -0.7}, "O 2p": {"electrons_per_atom": 4.8, "centre_eV": -3.22, "lower_mark_eV": -7.3, "upper_mark_eV": -0.4}}, "shares_within_0.3_eV_of_the_valence_band_top_percent": {"O 2p": 73, "C 2p": 21, "Zn 3d": 2, "N 2p": 1, "the rest": 2}, "shares_within_0.3_eV_of_the_conduction_band_bottom_percent": {"C 2p": 79, "O 2p": 16, "H 1s": 1, "the rest": 4}, "shares_of_the_highest_filled_state_percent": {"O 2p": 77, "C 2p": 16, "Zn 3d": 3, "N 2p": 2, "the rest": 2}, "shares_of_the_lowest_empty_state_percent": {"C 2p": 79, "O 2p": 16, "H 1s": 1, "the rest": 5}}, "ground_state": {"method": "r²SCAN+rVV10", "program": "our DFT code", "energy_above_hull_meV_per_atom": 154, "magnetic_order": "none"}, "notes_on_the_results": {"notes": ["What a shell has below the lowest energy that is counted, as in the 2s bands of N, O and F, is left out, so its count can be short. That limit may run through a band here, so the marks and centres of N 2p may depend on it.", "The remaining notes are on the crystal's structure and ground state.", "Its volume ends 6% smaller than in the measured structure from which it began. The calculation leaves out thermal and zero-point expansion."]}, "run_times": {"this_property": ["Our DFT code, r²SCAN+rVV10 single point with density of states (74 atoms, 36 k-points, 288-point k-mesh for the density of states): 4.1 min on 16 vCPUs (AMD EPYC)."]}}